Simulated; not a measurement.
{"formula": "Ba3LuRuIrO9", "space_group": "P6_3mc", "property": "Mössbauer parameters", "of": {"nucleus": "193Ir"}, "method": {"name": "r²SCAN", "program": "dft", "known_error": "These runs use the DFT code's usual PAW data, as the ground state did."}, "notes": ["The hyperfine field rests on the calculated magnetic order, leaves out its orbital and dipolar parts, which can be as large, and isn't given as a value. It has hardly been tested at this nucleus, and may be several times off.", "Spin–orbit coupling is left out, which can move the gradients at and beside Lu and Ir. In our tests it moved some heavy elements' by next to nothing, and Bi's in Bi₂Se₃ by over half.", "The gradients are those of the magnetic state, whose order, uneven filling of the orbitals or slight distortion can give a site a gradient or an asymmetry that the structure's symmetry forbids.", "The remaining notes are on the crystal's structure and ground state.", "The magnetic orders were compared without spin–orbit coupling, which is strong on Ru, and can change which is lowest.", "r²SCAN can choose the wrong magnetic order, or give one to a crystal that really has none."], "caution": "The crystal's structure or ground state is in some doubt; see the notes after the results.", "values": {"sites": {"Ir": {"isomer_shift_mm_per_s": -0.65, "quadrupole_splitting_mm_per_s": 5.95, "Vzz_1e21_V_per_m2": 38.5, "asymmetry": 0.1, "Vzz_axis": "along c", "contact_hyperfine_field_T": null}}}, "structure": {"cell": {"a": 5.856, "c": 14.414}, "sites": [["Ba", "2a", 0, 0, 0], ["Ba", "2b", "1/3", "2/3", 0.1552], ["Ba", "2b", "1/3", "2/3", 0.8394], ["Lu", "2a", 0, 0, 0.2485], ["Ru", "2b", "1/3", "2/3", 0.4123], ["Ir", "2b", "1/3", "2/3", 0.5859], ["O", "6c", 0.1755, 0.8245, 0.3376], ["O", "6c", 0.1749, 0.8251, 0.6655], ["O", "6c", 0.49, 0.51, 0.4977]], "relaxed_in": "r²SCAN", "starting_structure": "a calculated one from the Materials Project"}, "ground_state": {"method": "r²SCAN", "program": "dft", "energy_above_hull_meV_per_atom": 2, "magnetic_order": "antiferromagnetic"}, "notes_on_the_results": {"notes": ["The parameters are for atoms at rest. Velocities are for the γ ray of 73 keV. The splitting has the sign of eQVzz, for the ground level's tabulated quadrupole moment Q of +751 mb (Stone, IAEA, INDC(NDS)-0833, 2021).", "At Ir the calculation gives a contact hyperfine field of size 7.0 T.", "By Löwdin's projections in the DFT code, Ir's d orbitals hold 7.00 electrons, and dxy + dx²−y² − (dxz + dyz)/2 − dz² is +0.52, with z along the axis of Vzz. These counts move charge from anions to cations, so they compare only between sites with like neighbours, and to about 0.03 electron. A positive imbalance makes Vzz more positive, but uneven p orbitals, which aren't counted, often outweigh it.", "The isomer shift is against Ir metal, from the density at the nucleus by a straight line that is fitted to the measured shifts of 7 sites. So few sites make the known error itself unsure, and five of them are complex ions, which we calculated in salts of our own choice.", "The remaining notes are on the crystal's structure and ground state.", "The ground state's band edges weren't searched for again with spin–orbit coupling, so its gap with that may be too wide.", "Without a U, the gap in r²SCAN of a compound with moments on an open d shell can be several times too narrow."]}, "run_times": {"this_property": ["r²SCAN single point with electric field gradients (60 atoms, 72 k-points, spin-polarised): 85 s on 16 vCPUs (AMD EPYC).", "r²SCAN single point (60 atoms, 72 k-points, spin-polarised): 17 min on 16 vCPUs (Intel Xeon).", "Together these used 4.8 vCPU-hours."]}}